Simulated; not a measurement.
{"formula": "Y6In5Ga", "space_group": "Cmmm", "property": "orbital make-up of the electronic states", "method": {"name": "r²SCAN, with Löwdin's projections of the states", "program": "our DFT code", "known_error": "In our tests on 61 crystals, our DFT code and VASP agreed within 0.05 eV on a centre and 1 point on a share nine times in ten, but another choice of orbitals often changes a share by 10 to 60% of itself, and typically moves a centre by 0.1 eV, or by 0.3 for an early metal's d and 0.7 for a metal's p."}, "notes": ["Our DFT code projects the states on free atoms' orbitals, made orthogonal by Löwdin's method, and our own script averages over energy, so counts and shares are approximate.", "A shell's centre is the mean energy of the middle 80% of its filled states, over all its element's atoms, and its marks are the means around their 10% and 90% points. Its count includes its share of the bonds, so a formally empty shell has one too.", "Energies are from the Fermi level, and states are counted down to −17 eV. A shell may have gaps between its marks, so its centre is a mean and needn't be a level. Weight in a distant band can pull a mark far out, and the centre too.", "Densities of states are of both spins, and are converged to about 5%, except beside narrow peaks and in dips. Those at the Fermi level are averaged over about 0.1 eV, so beside a steep edge they take in its tail.", "The rest of the states lies in shells that aren't named, such as most elements' outer s, or in no orbital, as between the atoms. Most metals' empty p shells aren't projected on, so their neighbours' counts and shares take in part of that weight.", "The d shell of Y is wide enough to take in part of the neighbours' states, so its weight in the filled states and at the Fermi level can be too high.", "These states are calculated without spin–orbit coupling, which would split In 5p."], "structure": {"cell": {"a": 5.266, "b": 15.801, "c": 7.462}, "sites": [["Y", "4k", 0, 0, 0.2581], ["Y", "8n", 0, 0.3376, 0.2528], ["In", "2b", 0.5, 0, 0], ["In", "4i", 0, 0.1684, 0], ["In", "4j", 0, 0.1699, 0.5], ["Ga", "2c", 0.5, 0, 0.5]], "relaxed_in": "r²SCAN", "starting_structure": "a calculated one from the Alexandria database"}, "values": {"filled_shells": {"Y 4d": {"electrons_per_atom": 2.1, "centre_eV": -2.09, "lower_mark_eV": -5.8, "upper_mark_eV": -0.3}, "In 5s": {"electrons_per_atom": 1.2, "centre_eV": -5.97, "lower_mark_eV": -7.5, "upper_mark_eV": -3.2}, "In 5p": {"electrons_per_atom": 2.2, "centre_eV": -2.31, "lower_mark_eV": -5.4, "upper_mark_eV": -0.8}, "Ga 4s": {"electrons_per_atom": 1.2, "centre_eV": -6.41, "lower_mark_eV": -7.6, "upper_mark_eV": -3.6}, "Ga 4p": {"electrons_per_atom": 2.2, "centre_eV": -2.12, "lower_mark_eV": -4.8, "upper_mark_eV": -0.7}}, "states_at_the_fermi_level_per_eV_per_atom": 0.48, "mean_states_per_eV_per_atom_in_ranges_from_the_fermi_level": {"−1.5 to 0 eV": 0.54, "−0.3 to 0 eV": 0.47, "0 to 0.3 eV": 0.46, "0 to 1.5 eV": 1.02}, "shares_at_the_fermi_level_percent": {"Y 4d": 67, "In 5p": 17, "In 5s": 5, "Ga 4p": 4, "Ga 4s": 1, "the rest": 7}, "states_at_the_fermi_level_per_eV_per_atom_of_its_element": {"Y 4d": 0.64, "In 5s": 0.052, "In 5p": 0.2, "Ga 4s": 0.068, "Ga 4p": 0.22}}, "ground_state": {"method": "r²SCAN", "program": "our DFT code", "energy_above_hull_meV_per_atom": 44, "magnetic_order": "none"}, "notes_on_the_results": {"notes": ["Within 1.5 eV of the Fermi level the density of states, per eV and atom and averaged over about 0.1 eV, is highest (1.64) at +0.80 eV. Within 1.5 eV of the Fermi level it is lowest (0.44) at +0.10 eV.", "The remaining notes are on the crystal's structure and ground state.", "Started from a learned potential's guess instead, DFT relaxes the crystal into another form, with space group Cmmm and 25.80 Å³ per atom, which is 3 meV per atom lower."]}, "run_times": {"this_property": ["Our DFT code, r²SCAN single point with density of states (12 atoms, 245 k-points, 1,521-point k-mesh for the density of states): 48 s on 16 vCPUs (AMD EPYC)."]}}